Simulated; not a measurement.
{"formula": "AgCd2GaS4", "space_group": "Pmn2_1", "property": "point defect", "of": {"defect": "Ag on Cd's site"}, "method": {"name": "HSE06 supercell at one k-point, with the atoms held where r²SCAN left them after a search in PBEsol, and corrected for its size", "program": "VASP 6.6.1, with our DFT code for the band gap and the permittivities, and pydefect 0.10.1 for the correction", "known_error": "This sort of defect wasn't checked systematically, but donors' levels deeper than 0.1 eV were 0.3 eV from measured ones on average, and anion vacancies' 0.5 eV."}, "notes": ["Charges from +3 to −3 were calculated, in a supercell of 48 atoms whose images lie 9.6 Å apart. There, at one mean-value k-point, away from Γ, VASP relaxed 20 defect structures with PBEsol, and then, with r²SCAN, the best at each charge that the defect held. A relaxation stops, often at its first step in the second functional, once it is predicted to gain under 4 meV more in the first or 8 meV in the second, and that gain is counted. One that runs out of steps may have up to 50 meV left. The size correction (after Kumagai and Oba) uses a static permittivity of 8.8 to 9.2 by axis.", "Where Ag has a partly filled d or f shell, its levels are less sure, since its structures and spins are r²SCAN's, and a hybrid too can misplace such a shell.", "Only the nearest neighbours are listed, so longer bonds may be left out.", "The remaining notes are on the crystal's structure and ground state.", "r²SCAN puts Cu's and Ag's filled d levels too high, so such a compound's gap is typically 0.6 to 1.1 eV too narrow, and can close."], "structure": {"cell": {"a": 8.178, "b": 6.926, "c": 6.631}, "sites": [["Ag", "2a", 0, 0.1596, 0], ["Cd", "4b", 0.2472, 0.3239, 0.496], ["Ga", "2a", 0, 0.8228, 0.4998], ["S", "2a", 0, 0.1338, 0.6146], ["S", "2a", 0, 0.8201, 0.1557], ["S", "4b", 0.2324, 0.6749, 0.6125]], "relaxed_in": "r²SCAN", "starting_structure": "a measured one from the Crystallography Open Database"}, "values": {"host_band_gap_eV": 2.22, "stable_charges": [0, -1], "transition_levels": [{"charges": "0/-1", "above_valence_band_eV": 0.49, "below_conduction_band_eV": 1.73}]}, "ground_state": {"method": "r²SCAN", "program": "our DFT code", "energy_above_hull_meV_per_atom": 0, "magnetic_order": "none"}, "notes_on_the_results": {"notes": ["VASP then ran HSE06 on four of the defect's structures and on the perfect cell, with the atoms held. Those are the states that were stable in r²SCAN or might become so, and the hybrid hasn't tested any other charge. The valence-band top is the perfect cell's highest level, moved by r²SCAN's step from its k-point to the true top, and the gap of 2.2 eV is HSE06's by our DFT code.", "As the Fermi level rises through the gap, the defect's charge goes from 0 to −1. (0/−1) lies 0.49 eV above the valence-band top and 1.73 eV below the conduction-band bottom. No positive state was found to be stable in the gap (though the crossing (+1/0) lies only 0.02 eV inside the valence band).", "Counting from the valence-band top, the study from r²SCAN's energies, in the same gap, has (0/−1) at 0.75 eV.", "At a charge of −1, it has 4 S at 2.54 Å, where Cd had 4 S at 2.53 to 2.55 Å. At a charge of 0, with one unpaired electron and 64% of the atoms' spin on two S and two Ag, it has 4 S at 2.48 to 2.55 Å, where Cd had 4 S at 2.53 to 2.55 Å."]}, "run_times": {"this_property": ["Our DFT code, r²SCAN single point (16 atoms, 36 k-points): 11 s on 4 vCPUs (AMD EPYC).", "Our DFT code, HSE06 single point (16 atoms, 36 k-points): 1.9 min on 16 vCPUs (AMD EPYC).", "Our DFT code, r²SCAN single point with band energies (16 atoms, 54 k-points, bands at 4 k-points): 26 s on 4 vCPUs (AMD EPYC).", "Our DFT code, r²SCAN DFPT Γ-point phonons, permittivity and Born charges with their ground state (16 atoms, 48 k-points, 180-point k-mesh for the density and further k-points of its own for the field's response): 3.2 min on 16 vCPUs (AMD EPYC).", "pydefect, finite-size charge corrections, 31 runs: 2 to 3 s each on 4 vCPUs (AMD EPYC), summing to 71 s.", "Its runs, timed or not, include those on the perfect crystal, and the semilocal search for the defect's structures."]}}